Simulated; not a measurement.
{"formula": "BaSi2", "space_group": "Pnma", "property": "phonon spectrum", "method": {"name": "harmonic phonons by finite displacements in r²SCAN", "program": "The DFT code for the forces and phonopy 4.13 for the interpolation, with our own scripts for the force constants and sums", "known_error": "In our tests of r²SCAN on insulators without moments, the highest optical frequency at Γ, without any longitudinal shift, was typically 1.3% from the measured one (91 crystals) and the entropy at 298 K 1.2% (62), with nine in ten within about 6 and 4%, but one soft polar mode was 30% too low."}, "notes": ["The force constants are from frozen waves at 8 distinct wavevectors, on a superlattice that is at least 13 Å across.", "The LO–TO splitting is from Born charges and ε∞ found by perturbation theory with r²SCAN.", "The sums over the modes are given whether or not the crystal survives to each temperature, and leave out anharmonicity and thermal expansion.", "An instability between the calculated wavevectors could be missed, as could a weak one to a uniform strain.", "The Debye temperature is that of a Debye spectrum with the same mean frequency, and can lie far from the usual one, which rests on the sound waves.", "The dispersion's lines are in the reciprocal axes of the conventional cell, and run from Γ up to the wave that doubles the primitive cell. A point with * is interpolated, which is least sure for the lowest branches, and can make a real mode imaginary. At ζ = 0 the longitudinal modes have their shift for that direction.", "Wavevectors q are in the reciprocal axes of the conventional cell."], "values": {"has_imaginary_modes": false, "highest_frequency_cm-1": 507, "optical_frequencies_at_gamma_cm-1": [54, 55, 55, 61, 62, 65, 65, 68, 70, 73, 73, 74, 74, 75, 79, 79, 80, 82, 84, 94, 96, 102, 104, 111, 115, 115, 116, 117, 118, 118, 121, 123, 127, 134, 136, 138, 140, 140, 140, 141, 144, 147, 147, 147, 148, 291, 292, 294, 296, 304, 305, 306, 307, 369, 370, 372, 373, 377, 378, 379, 380, 392, 394, 394, 394, 505, 506, 506, 507], "frequencies_at_zone_boundary_cm-1": {"q = (0, 0, 1/2)": [33, 33, 34, 34, 56, 56, 65, 65, 65, 65, 67, 67, 72, 72, 73, 73, 76, 76, 77, 77, 80, 80, 97, 97, 99, 99, 114, 114, 117, 117, 117, 117, 120, 120, 127, 127, 137, 137, 140, 140, 141, 141, 143, 143, 145, 145, 161, 161, 291, 291, 295, 295, 304, 304, 307, 307, 370, 370, 372, 372, 378, 378, 380, 380, 393, 393, 394, 394, 506, 506, 507, 507], "q = (1/2, 0, 1/2)": [39, 39, 46, 46, 51, 51, 55, 55, 66, 66, 67, 67, 72, 72, 76, 76, 76, 76, 80, 80, 86, 86, 87, 87, 108, 108, 109, 109, 117, 117, 117, 117, 119, 119, 131, 131, 139, 139, 141, 141, 142, 142, 145, 145, 148, 148, 153, 153, 293, 293, 294, 294, 304, 304, 307, 307, 371, 371, 371, 371, 378, 378, 379, 379, 392, 392, 394, 394, 506, 506, 506, 506], "q = (1/2, 0, 0)": [42, 42, 43, 43, 50, 50, 58, 58, 60, 60, 68, 68, 72, 72, 74, 74, 77, 77, 78, 78, 81, 81, 99, 99, 108, 108, 109, 109, 115, 115, 118, 118, 120, 120, 128, 128, 137, 137, 139, 139, 144, 144, 144, 144, 146, 146, 157, 157, 293, 293, 294, 294, 304, 304, 307, 307, 371, 371, 371, 371, 378, 378, 380, 380, 392, 392, 394, 394, 506, 506, 507, 507], "q = (1/2, 1/2, 0)": [49, 49, 49, 49, 62, 62, 62, 62, 68, 68, 68, 68, 71, 71, 71, 71, 80, 80, 80, 80, 95, 95, 95, 95, 108, 108, 108, 108, 120, 120, 120, 120, 127, 127, 127, 127, 140, 140, 140, 140, 143, 143, 143, 143, 149, 149, 149, 149, 294, 294, 294, 294, 306, 306, 306, 306, 371, 371, 371, 371, 380, 380, 380, 380, 393, 393, 393, 393, 507, 507, 507, 507], "q = (1/2, 1/2, 1/2)": [50, 50, 50, 50, 60, 60, 60, 60, 67, 67, 67, 67, 70, 70, 70, 70, 81, 81, 81, 81, 96, 96, 96, 96, 108, 108, 108, 108, 121, 121, 121, 121, 126, 126, 126, 126, 139, 139, 139, 139, 144, 144, 144, 144, 148, 148, 148, 148, 294, 294, 294, 294, 306, 306, 306, 306, 371, 371, 371, 371, 380, 380, 380, 380, 393, 393, 393, 393, 507, 507, 507, 507], "q = (0, 1/2, 0)": [52, 52, 52, 52, 61, 61, 66, 66, 68, 68, 69, 69, 70, 70, 72, 72, 78, 78, 82, 82, 89, 89, 91, 91, 106, 106, 114, 114, 119, 119, 123, 123, 126, 126, 128, 128, 137, 137, 138, 138, 143, 143, 145, 145, 146, 146, 150, 150, 291, 291, 296, 296, 305, 305, 307, 307, 370, 370, 372, 372, 380, 380, 380, 380, 393, 393, 394, 394, 506, 506, 507, 507], "q = (0, 1/2, 1/2)": [53, 53, 56, 56, 58, 58, 62, 62, 67, 67, 68, 68, 71, 71, 75, 75, 78, 78, 80, 80, 89, 89, 93, 93, 108, 108, 109, 109, 119, 119, 123, 123, 125, 125, 127, 127, 137, 137, 137, 137, 143, 143, 145, 145, 148, 148, 150, 150, 292, 292, 295, 295, 305, 305, 307, 307, 370, 370, 372, 372, 380, 380, 380, 380, 393, 393, 394, 394, 506, 506, 507, 507]}, "dispersion_cm-1": {"(ζ, 0, 0)": {"ζ = 0": [0, 0, 0, 54, 55, 55, 61, 62, 65, 65, 68, 70, 73, 74, 74, 74, 75, 79, 80, 80, 82, 84, 94, 96, 102, 104, 111, 115, 115, 116, 117, 118, 121, 123, 127, 132, 134, 136, 138, 140, 140, 140, 141, 145, 147, 147, 148, 167, 291, 292, 294, 296, 304, 305, 306, 307, 369, 371, 372, 373, 377, 379, 379, 380, 392, 394, 394, 394, 505, 506, 506, 507], "ζ = 1/4*": [23, 23, 32, 52, 54, 55, 56, 58, 64, 64, 66, 67, 72, 73, 73, 75, 77, 78, 79, 79, 83, 91, 92, 98, 101, 105, 111, 114, 115, 115, 118, 118, 120, 122, 127, 130, 135, 137, 139, 139, 141, 142, 145, 146, 146, 147, 147, 165, 292, 293, 294, 295, 303, 305, 306, 307, 370, 370, 371, 372, 377, 378, 379, 380, 392, 393, 394, 394, 505, 506, 506, 507], "ζ = 1/2": [42, 42, 43, 43, 50, 50, 58, 58, 60, 60, 68, 68, 72, 72, 74, 74, 77, 77, 78, 78, 81, 81, 99, 99, 108, 108, 109, 109, 115, 115, 118, 118, 120, 120, 128, 128, 137, 137, 139, 139, 144, 144, 144, 144, 146, 146, 157, 157, 293, 293, 294, 294, 304, 304, 307, 307, 371, 371, 371, 371, 378, 378, 380, 380, 392, 392, 394, 394, 506, 506, 507, 507]}, "(0, ζ, 0)": {"ζ = 0": [0, 0, 0, 54, 55, 55, 61, 62, 65, 65, 68, 70, 73, 73, 74, 74, 75, 79, 79, 80, 82, 84, 94, 96, 102, 107, 111, 115, 116, 117, 117, 118, 120, 121, 123, 127, 134, 136, 138, 140, 140, 141, 144, 147, 147, 147, 148, 169, 291, 292, 294, 296, 304, 305, 306, 307, 369, 371, 372, 373, 378, 379, 379, 380, 392, 394, 394, 394, 505, 506, 506, 507], "ζ = 1/4*": [29, 30, 48, 56, 59, 60, 62, 65, 66, 68, 68, 68, 71, 72, 72, 73, 76, 78, 78, 81, 83, 89, 93, 96, 103, 108, 111, 115, 117, 118, 120, 122, 124, 124, 125, 125, 137, 137, 139, 139, 140, 142, 143, 145, 146, 146, 146, 163, 291, 292, 295, 296, 304, 306, 306, 308, 369, 370, 372, 373, 378, 379, 380, 380, 392, 394, 394, 394, 506, 506, 507, 507], "ζ = 1/2": [52, 52, 52, 52, 61, 61, 66, 66, 68, 68, 69, 69, 70, 70, 72, 72, 78, 78, 82, 82, 89, 89, 91, 91, 106, 106, 114, 114, 119, 119, 123, 123, 126, 126, 128, 128, 137, 137, 138, 138, 143, 143, 145, 145, 146, 146, 150, 150, 291, 291, 296, 296, 305, 305, 307, 307, 370, 370, 372, 372, 380, 380, 380, 380, 393, 393, 394, 394, 506, 506, 507, 507]}, "(0, 0, ζ)": {"ζ = 0": [0, 0, 0, 54, 55, 55, 61, 62, 65, 65, 68, 70, 73, 73, 74, 74, 75, 79, 79, 80, 82, 84, 94, 96, 102, 104, 111, 115, 115, 116, 117, 118, 121, 122, 123, 127, 134, 136, 140, 140, 140, 140, 144, 147, 147, 147, 148, 168, 291, 292, 294, 296, 304, 305, 306, 307, 370, 371, 372, 373, 377, 379, 379, 380, 392, 394, 394, 394, 505, 506, 506, 507], "ζ = 1/4*": [17, 18, 29, 46, 47, 62, 63, 65, 65, 67, 68, 69, 71, 73, 74, 75, 75, 76, 79, 79, 80, 83, 93, 97, 101, 102, 112, 115, 116, 117, 118, 118, 119, 122, 125, 127, 135, 137, 139, 140, 140, 141, 143, 145, 146, 146, 153, 166, 291, 292, 294, 296, 304, 305, 306, 307, 370, 370, 372, 373, 377, 378, 379, 380, 392, 393, 394, 394, 505, 506, 507, 507], "ζ = 1/2": [33, 33, 34, 34, 56, 56, 65, 65, 65, 65, 67, 67, 72, 72, 73, 73, 76, 76, 77, 77, 80, 80, 97, 97, 99, 99, 114, 114, 117, 117, 117, 117, 120, 120, 127, 127, 137, 137, 140, 140, 141, 141, 143, 143, 145, 145, 161, 161, 291, 291, 295, 295, 304, 304, 307, 307, 370, 370, 372, 372, 378, 378, 380, 380, 393, 393, 394, 394, 506, 506, 507, 507]}}, "density_of_states": {"bin_width_cm-1": 40, "percent_of_modes": [2, 25, 17, 23, 0, 0, 0, 11, 0, 17, 0, 0, 6]}, "mean_frequency_cm-1": 191, "mean_frequency_by_element_cm-1": {"Ba": 77, "Si": 249}, "debye_temperature_of_the_mean_frequency_K": 367, "widest_gap_cm-1": 122, "branch_groups": [{"branches": 48, "range_cm-1": [0, 169], "kinetic_energy_percent": {"Si": 50, "Ba": 50}}, {"branches": 4, "range_cm-1": [291, 296], "kinetic_energy_percent": {"Si": 100}}, {"branches": 4, "range_cm-1": [303, 308], "kinetic_energy_percent": {"Si": 100}}, {"branches": 8, "range_cm-1": [369, 380], "kinetic_energy_percent": {"Si": 100}}, {"branches": 4, "range_cm-1": [392, 394], "kinetic_energy_percent": {"Si": 100}}, {"branches": 4, "range_cm-1": [505, 507], "kinetic_energy_percent": {"Si": 100}}], "zero_point_energy_meV_per_atom": 35.6, "vibrational_free_energy_meV_per_atom": {"50 K": 35, "100 K": 30, "200 K": 9, "298 K": -22, "600 K": -160, "1000 K": -400}, "vibrational_entropy_J_per_K_mol_atoms": {"50 K": 5.2, "100 K": 13.6, "200 K": 26.1, "298 K": 34.7, "600 K": 51.3, "1000 K": 63.8}, "isochoric_heat_capacity_J_per_K_mol_atoms": {"50 K": 9.0, "100 K": 15.2, "200 K": 20.6, "298 K": 22.6, "600 K": 24.3, "1000 K": 24.7}, "isochoric_specific_heat_at_298_K_J_per_g_K": 0.351, "mean_on_site_force_constant_N_per_m": {"Ba": 54, "Si": 133}, "rms_displacement_along_one_axis_at_298_K_Å": {"Ba": 0.113, "Si": 0.118}, "rms_displacement_along_one_axis_at_0_K_Å": {"Ba": 0.042, "Si": 0.059}, "rms_displacement_by_axis_at_298_K_Å": {"Ba": {"a": 0.117, "b": 0.111, "c": 0.112}, "Si": {"a": 0.119, "b": 0.119, "c": 0.115}}}, "measured": ["Measured: Debye temperature 260 K.", "Measured on BaSi2 (orthorhombic, Pnma): highest zone-centre phonon 486 cm⁻¹ (film, Raman microscopy)."], "structure": {"cell": {"a": 9.019, "b": 6.762, "c": 11.605}, "sites": [["Ba", "4c", 0.0142, 0.25, 0.1923], ["Ba", "4c", 0.3418, 0.25, 0.9047], ["Si", "4c", 0.1981, 0.25, 0.4667], ["Si", "4c", 0.4142, 0.25, 0.5897], ["Si", "8d", 0.1948, 0.0733, 0.6445]], "relaxed_in": "r²SCAN", "starting_structure": "a calculated one from the Materials Project"}, "ground_state": {"method": "r²SCAN", "program": "dft", "energy_above_hull_meV_per_atom": 0, "magnetic_order": "none"}, "notes_on_the_results": {"notes": ["The optical frequencies at Γ are without the shift of the longitudinal modes, which takes none above the highest.", "The zone's boundary is listed only where a wave doubles the cell. The softest mode there has 75% of its kinetic energy on Ba and 25% on Si, and moves the atoms mostly along b. Ba moves furthest.", "The remaining notes are on the crystal's structure and ground state.", "At its size, the gap in r²SCAN is typically 20 to 40% too narrow, by our tests, and can be under half the real one."]}, "run_times": {"this_property": ["r²SCAN single point, 92 runs: from 18 s (24 atoms, 64 k-points) to 1.8 min (48 atoms, 32 k-points) on 16 vCPUs (AMD EPYC), summing to 79 min.", "r²SCAN DFPT permittivity and Born charges with their ground state (24 atoms, 36 k-points, further k-points of its own for the field's response): 87 s on 16 vCPUs (AMD EPYC).", "phonopy, phonon spectrum and thermal properties from given force constants (24 atoms): 3 s on 4 vCPUs (AMD EPYC).", "phonopy, phonon density of states from given force constants (24 atoms): 2 s on 4 vCPUs (AMD EPYC).", "phonopy, phonon dispersion from given force constants (24 atoms): 2 s on 4 vCPUs (AMD EPYC).", "Together these used 21 vCPU-hours."]}}